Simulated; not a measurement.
{"formula": "Pd2Pt9Cu", "space_group": "P4/mmm", "property": "orbital make-up of the electronic states", "method": {"name": "r²SCAN, with Löwdin's projections of the states", "program": "our DFT code", "known_error": "In our tests on 61 crystals, our DFT code and VASP agreed within 0.05 eV on a centre and 1 point on a share nine times in ten, but another choice of orbitals often changes a share by 10 to 60% of itself, and typically moves a centre by 0.1 eV, or by 0.3 for an early metal's d and 0.7 for a metal's p."}, "notes": ["Our DFT code projects the states on free atoms' orbitals, made orthogonal by Löwdin's method, and our own script averages over energy, so counts and shares are approximate.", "A shell's centre is the mean energy of the middle 80% of its filled states, over all its element's atoms, and its marks are the means around their 10% and 90% points. Its count includes its share of the bonds, so a formally empty shell has one too.", "Energies are from the Fermi level, and states are counted down to −12 eV. A shell may have gaps between its marks, so its centre is a mean and needn't be a level. Weight in a distant band can pull a mark far out, and the centre too.", "Densities of states are of both spins, and are converged to about 5%, except beside narrow peaks and in dips. Those at the Fermi level are averaged over about 0.1 eV, so beside a steep edge they take in its tail.", "The rest of the states lies in shells that aren't named, such as most elements' outer s, or in no orbital, as between the atoms. Most metals' empty p shells aren't projected on, so their neighbours' counts and shares take in part of that weight.", "These states are calculated without spin–orbit coupling, which would split Pt 5d."], "caution": "The crystal's structure or ground state is in some doubt; see the notes after the results.", "structure": {"cell": {"a": 3.896, "c": 11.787}, "sites": [["Pd", "2g", 0, 0, 0.3316], ["Pt", "1c", 0.5, 0.5, 0], ["Pt", "2e", 0, 0.5, 0.5], ["Pt", "2h", 0.5, 0.5, 0.3299], ["Pt", "4i", 0, 0.5, 0.161], ["Cu", "1a", 0, 0, 0]], "relaxed_in": "r²SCAN", "starting_structure": "a calculated one from the Alexandria database"}, "values": {"filled_shells": {"Pd 4d": {"electrons_per_atom": 9.2, "centre_eV": -2.81, "lower_mark_eV": -5.6, "upper_mark_eV": -0.5}, "Pt 5d": {"electrons_per_atom": 8.9, "centre_eV": -3.33, "lower_mark_eV": -5.9, "upper_mark_eV": -0.6}, "Cu 3d": {"electrons_per_atom": 9.7, "centre_eV": -2.16, "lower_mark_eV": -4.0, "upper_mark_eV": -0.8}}, "states_at_the_fermi_level_per_eV_per_atom": 1.43, "mean_states_per_eV_per_atom_in_ranges_from_the_fermi_level": {"−1.5 to 0 eV": 1.44, "−0.3 to 0 eV": 1.54, "0 to 0.3 eV": 1.09, "0 to 1.5 eV": 0.53}, "shares_at_the_fermi_level_percent": {"Pt 5d": 72, "Pd 4d": 20, "Cu 3d": 2, "the rest": 6}, "states_at_the_fermi_level_per_eV_per_atom_of_its_element": {"Pd 4d": 1.74, "Pt 5d": 1.36, "Cu 3d": 0.4}}, "ground_state": {"method": "r²SCAN", "program": "our DFT code", "energy_above_hull_meV_per_atom": 4, "magnetic_order": "ferromagnetic", "kind_of_order_is_decided_in_this_method": false}, "notes_on_the_results": {"notes": ["Within 1.5 eV of the Fermi level the density of states, per eV and atom and averaged over about 0.1 eV, is highest (1.62) at −0.60 eV. Within 1.5 eV of the Fermi level it is lowest (0.28) at +1.15 eV.", "The remaining notes are on the crystal's structure and ground state.", "The magnetic order is undecided, since the lowest states are too close to rank with confidence. DFT often gives a metal weak moments that the real one lacks, so this one's may not be real.", "The moments vanish in a run with spin–orbit coupling, so the magnetic order that is given may exist only without it."]}, "run_times": {"this_property": ["Our DFT code, r²SCAN single point with density of states (12 atoms, 243 k-points, 1,734-point k-mesh for the density of states, spin-polarised): 61 s on 16 vCPUs (AMD EPYC)."]}}